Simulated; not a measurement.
{"material": "TaB on AlGaAs₂(001)", "family": "metallic compounds on III–V and II–VI semiconductors", "design": {"semiconductor": "AlGaAs2", "face": "(001)", "contact": "TaB"}, "name": "TaB on AlGaAs₂(001)", "semiconductor": "AlGaAs2", "semiconductor_face": "(001)", "contact": "TaB", "contact_structure": "relaxed from COD 2310099", "contact_space_group": "Cmcm", "spin": "none, so any magnetic order is left out", "terminating_element": null, "segregated_element": null, "method": "Periodic cells of alternating semiconductor and contact, each with two interfaces and its own orientation of the contact, which takes the strain. The learned potential PET-MAD chose each cell's endings and arrangement. Our DFT code then relaxed all but the semiconductor's middle in r²SCAN (PAW, 480 eV). A barrier joins r²SCAN's Fermi level to the bulk's HSE06 band edges through the electrostatic potential in that middle, with spin–orbit coupling in the valence edge. It and the interface energy are means of the cell's two interfaces. The interface energy is against the bulk semiconductor and the strained contact, whose strain energy is the learned potential's, at the chemical potentials given, which are in the middle of any range that is left free, and against the pure element for any added atoms. That with no reservoir has each cell at the potentials that favour it least, of those that the two crystals allow with the difference between the two mixed elements held as given. A relaxation has settled once its forces are under 0.12 eV/Å and the next step promises under 0.03 eV, or once they are under 0.35 eV/Å and two steps have gained under 0.03 eV.", "check_against_measurements": {"summary": "This method failed its comparison with measurements on such contacts. Against 47 published barriers of cleanly laid contacts on III–V crystals, nearly all pure metals and two on an antimony-covered face, it was 0.30 eV off (root mean square), and 0.19 eV too low on average. The difference between two contacts on one crystal was 0.22 eV off, which is worse than the 0.17 eV of predicting none, though the difference between two semiconductors under one metal did beat that. These compounds, the ordered alloys and interface energies are unchecked. So these values are this method's, and aren't known to be a real contact's.", "properties": {}}, "notes": ["with one cell, the barrier is that of the arrangement found, and another search could give a different one", "arsenic's chemical potential is against its layers as r²SCAN relaxed them, which lie much further apart than in grey arsenic", "every interface is clean and at 0 K; the search lets the outer 3 to 4 Å of each crystal mix, which for a reactive metal can take up most or all of the contact, as that may be only 11 Å thick", "the search is short and can miss the lowest arrangement, and the barriers have no image lowering or band bending", "the k-mesh is shifted to leave out the zone's centre, so states at a band's very edge aren't sampled; a negative barrier means that the Fermi level lies in the band, and its size is rough", "VASP supplied the band edges' small steps from the k-mesh to the true extrema, and the spin–orbit shift", "the two mixed elements' chemical potentials differ as the energies of formation of AlAs and GaAs do, or as nearly as the contact allows", "AlGaAs₂ is an ordered crystal, which stands for the alloy with equal parts", "a parent compound's calculated gap is 0.2 to 0.4 eV too narrow, so this crystal's is probably narrower than the real alloy's"], "caution": "Some of these results are doubtful; see the notes after them.", "electron_barrier_eV": 0.91, "hole_barrier_eV": 0.82, "hse06_band_gap_eV": 1.74, "interface_energy_J_per_m2": 2.05, "interface_energy_with_no_reservoir_J_per_m2": 2.45, "values_are": "means over the cells", "cells_without_a_result": 0, "barrier_standard_error_eV": 0.15, "barrier_standard_error_is": "from the difference between a cell's two interfaces", "chemical_potentials_against_the_elements_eV": {"Al": -0.79, "Ga": -0.45, "As": -0.45, "Ta": -0.88, "B": -0.88}, "cells": [{"contact_face": "(010)", "contact_strains_percent": [0.6, -3.2], "area_angstrom2": 80.6, "formula": "Al20As47B47Ga20Ta48", "electron_barrier_eV": 0.91, "hole_barrier_eV": 0.82, "interface_energy_J_per_m2": 2.05, "rough_electron_barriers_at_the_semiconductors_upper_and_lower_faces_from_the_field_in_its_middle_eV": [1.06, 0.77], "k_mesh": [4, 4, 1], "largest_force_eV_per_angstrom": 0.075, "relaxation_settled": true, "thickest_mixed_layer_angstrom": 0.0, "contact_atoms": 95, "contact_atoms_over_3.6_angstrom_from_the_semiconductors": 62, "structure_from_the_learned_potential": {"lattice_angstrom": [[4.015, 8.029, 0.0], [-8.029, 4.015, 0.0], [4.945, 0.545, 37.899]], "species": ["Ta", "Ta", "Ta", "Ta", "Ta", "Ta", "Ta", "Ta", "B", "B", "B", "B", "B", "B", "B", "B", "B", "B", "B", "B", "B", "B", "B", "Ta", "Ta", "Ta", "Ta", "Ta", "Ta", "Ta", "Ta", "As", "As", "As", "As", "As", "As", "Al", "Al", "Al", "Al", "Al", "As", "As", "As", "As", "As", "Ga", "Ga", "Ga", "Ga", "Ga", "As", "As", "As", "As", "As", "Al", "Al", "Al", "Al", "Al", "As", "As", "As", "As", "As", "Ga", "Ga", "Ga", "Ga", "Ga", "As", "As", "As", "As", "As", "Al", "Al", "Al", "Al", "Al", "As", "As", "As", "As", "As", "Ga", "Ga", "Ga", "Ga", "Ga", "As", "As", "As", "As", "As", "Al", "Al", "Al", "Al", "Al", "As", "As", "As", "As", "As", "Ga", "Ga", "Ga", "Ga", "Ga", "As", "As", "As", "As", "As", "As", "Ta", "Ta", "Ta", "Ta", "Ta", "Ta", "Ta", "Ta", "B", "B", "B", "B", "B", "B", "B", "B", "B", "B", "B", "B", "B", "B", "B", "B", "Ta", "Ta", "Ta", "Ta", "Ta", "Ta", "Ta", "Ta", "Ta", "Ta", "Ta", "Ta", "Ta", "Ta", "Ta", "Ta", "B", "B", "B", "B", "B", "B", "B", "B", "B", "B", "B", "B", "B", "B", "B", "B", "Ta", "Ta", "Ta", "Ta", "Ta", "Ta", "Ta", "Ta"], "cartesian_positions_angstrom": [[1.1, 6.47, -15.996], [0.095, 9.493, -15.988], [-5.963, 7.48, -15.967], [-3.934, 11.484, -15.966], [-4.954, 4.459, -15.963], [-0.939, 2.48, -15.959], [-2.918, 8.429, -15.927], [-1.95, 5.501, -15.93], [-0.862, 7.482, -15.24], [2.1, 8.49, -15.221], [-4.932, 9.47, -15.204], [0.071, 4.483, -15.21], [-1.922, 10.46, -15.203], [-4.004, 6.436, -15.188], [-6.974, 5.494, -15.193], [-2.942, 3.466, -15.174], [0.586, 7.968, -14.313], [-3.41, 9.932, -14.27], [-1.45, 4.02, -14.265], [1.583, 4.996, -14.238], [-4.438, 2.928, -14.21], [-5.466, 5.985, -14.215], [-0.42, 0.975, -14.185], [2.582, 7.0, -13.445], [-6.433, 3.963, -13.465], [-0.395, 5.994, -13.418], [-1.348, 8.941, -13.422], [-4.489, 7.963, -13.384], [-2.429, 1.924, -13.385], [0.548, 3.048, -13.35], [-3.506, 4.902, -13.328], [-2.424, 6.96, -12.039], [-3.433, 10.026, -12.022], [-1.598, 3.784, -11.609], [1.127, 8.038, -11.447], [-5.267, 4.405, -11.229], [1.962, 3.941, -11.276], [-1.914, 10.448, -9.957], [-2.04, 1.893, -10.003], [-2.055, 5.777, -9.945], [1.933, 6.068, -10.058], [-5.948, 6.133, -9.75], [-4.014, 10.122, -8.626], [0.01, 10.023, -8.519], [-0.027, 6.003, -8.567], [-0.036, 1.953, -8.551], [-3.943, 6.034, -8.402], [-4.041, 12.039, -7.08], [-3.963, 8.111, -7.109], [-0.023, 8.003, -7.114], [-0.01, 3.994, -7.131], [-4.008, 3.999, -7.042], [-6.039, 4.009, -5.665], [2.019, 4.021, -5.711], [1.982, 8.02, -5.676], [-1.986, 4.005, -5.661], [-1.992, 8.048, -5.662], [-2.007, 10.037, -4.256], [-6.022, 6.022, -4.256], [2.007, 6.022, -4.256], [-2.007, 2.007, -4.256], [-2.007, 6.022, -4.256], [0.0, 10.037, -2.844], [-4.015, 6.022, -2.844], [-4.015, 10.037, -2.844], [0.0, 2.007, -2.844], [0.0, 6.022, -2.844], [-4.015, 4.015, -1.422], [-4.015, 8.029, -1.422], [0.0, 0.0, -1.422], [0.0, 4.015, -1.422], [0.0, 8.029, -1.422], [-6.022, 4.015, 0.0], [2.007, 4.015, 0.0], [2.007, 8.029, 0.0], [-2.007, 4.015, 0.0], [-2.007, 8.029, 0.0], [-2.007, 10.037, 1.411], [-6.022, 6.022, 1.411], [2.007, 6.022, 1.411], [-2.007, 2.007, 1.411], [-2.007, 6.022, 1.411], [0.0, 10.037, 2.822], [-4.015, 6.022, 2.822], [-4.015, 10.037, 2.822], [0.0, 2.007, 2.822], [0.0, 6.022, 2.822], [-4.015, 4.015, 4.245], [-4.015, 8.029, 4.245], [0.0, 0.0, 4.245], [0.0, 4.015, 4.245], [0.0, 8.029, 4.245], [-5.988, 3.972, 5.676], [2.008, 4.011, 5.666], [1.974, 8.062, 5.676], [-2.036, 4.029, 5.683], [-1.978, 8.007, 5.682], [1.89, 6.041, 7.046], [-5.906, 5.995, 7.045], [-2.15, 2.038, 7.11], [-1.868, 9.995, 7.111], [-2.009, 6.018, 7.13], [-4.02, 10.011, 8.242], [0.001, 2.014, 8.24], [-3.966, 5.913, 8.616], [-0.051, 6.115, 8.615], [-0.001, 10.029, 8.767], [-4.011, 12.034, 9.533], [-4.147, 8.084, 9.711], [0.132, 3.94, 9.708], [-3.984, 3.983, 10.401], [-0.027, 8.043, 10.403], [2.289, 7.515, 11.058], [-6.299, 4.508, 11.061], [-6.024, 8.022, 11.459], [-2.914, 9.136, 11.687], [-1.091, 2.888, 11.695], [-2.003, 6.01, 11.733], [2.955, 6.008, 13.115], [-6.963, 6.017, 13.115], [-0.992, 8.037, 13.145], [-3.019, 3.986, 13.146], [-4.029, 7.061, 13.164], [0.023, 4.962, 13.166], [1.994, 8.974, 13.17], [-6.006, 3.048, 13.169], [0.002, 10.026, 13.955], [-4.012, 12.033, 13.974], [0.975, 6.994, 13.984], [-4.986, 5.028, 13.983], [-2.005, 6.01, 13.996], [-0.993, 2.979, 14.032], [-3.016, 9.042, 14.032], [-6.02, 8.018, 14.074], [-3.505, 5.517, 14.945], [-0.507, 6.506, 14.946], [-2.51, 2.496, 14.96], [-1.502, 9.528, 14.958], [-6.518, 4.52, 14.963], [2.507, 7.504, 14.963], [-4.515, 8.532, 14.967], [0.503, 3.492, 14.969], [-1.503, 4.504, 15.718], [-2.508, 7.521, 15.718], [-0.497, 1.49, 15.722], [-3.514, 10.535, 15.722], [0.503, 8.519, 15.726], [-4.514, 3.505, 15.726], [-5.514, 6.515, 15.738], [1.503, 5.511, 15.738], [-6.52, 4.507, 17.564], [-1.502, 9.526, 17.562], [-2.506, 2.497, 17.562], [2.509, 7.518, 17.565], [-4.514, 8.525, 17.569], [-3.507, 5.512, 17.562], [-0.503, 6.514, 17.564], [0.502, 3.504, 17.57], [-3.51, 10.53, 18.311], [-2.508, 7.521, 18.313], [0.505, 8.52, 18.314], [1.506, 5.513, 18.318], [-5.517, 6.518, 18.314], [-4.511, 3.501, 18.31], [-1.504, 4.505, 18.316], [-0.5, 1.495, 18.313], [-2.0, 11.031, 19.348], [-1.004, 8.022, 19.353], [2.012, 9.019, 19.355], [-5.019, 10.033, 19.356], [-4.014, 7.022, 19.354], [-3.006, 4.002, 19.351], [-0.002, 5.008, 19.356], [-7.021, 6.015, 19.352], [-3.015, 9.03, 20.1], [-2.009, 6.015, 20.1], [0.999, 7.016, 20.106], [-6.019, 8.031, 20.102], [-5.006, 5.014, 20.091], [0.012, 10.021, 20.101], [-1.002, 2.994, 20.107], [-4.01, 12.035, 20.098]]}, "structure_relaxed_in_r2scan": {"lattice_angstrom": [[4.015, 8.029, 0.0], [-8.029, 4.015, 0.0], [4.926, 0.522, 37.984]], "species": ["Ta", "Ta", "Ta", "Ta", "Ta", "Ta", "Ta", "Ta", "B", "B", "B", "B", "B", "B", "B", "B", "B", "B", "B", "B", "B", "B", "B", "Ta", "Ta", "Ta", "Ta", "Ta", "Ta", "Ta", "Ta", "As", "As", "As", "As", "As", "As", "Al", "Al", "Al", "Al", "Al", "As", "As", "As", "As", "As", "Ga", "Ga", "Ga", "Ga", "Ga", "As", "As", "As", "As", "As", "Al", "Al", "Al", "Al", "Al", "As", "As", "As", "As", "As", "Ga", "Ga", "Ga", "Ga", "Ga", "As", "As", "As", "As", "As", "Al", "Al", "Al", "Al", "Al", "As", "As", "As", "As", "As", "Ga", "Ga", "Ga", "Ga", "Ga", "As", "As", "As", "As", "As", "Al", "Al", "Al", "Al", "Al", "As", "As", "As", "As", "As", "Ga", "Ga", "Ga", "Ga", "Ga", "As", "As", "As", "As", "As", "As", "Ta", "Ta", "Ta", "Ta", "Ta", "Ta", "Ta", "Ta", "B", "B", "B", "B", "B", "B", "B", "B", "B", "B", "B", "B", "B", "B", "B", "B", "Ta", "Ta", "Ta", "Ta", "Ta", "Ta", "Ta", "Ta", "Ta", "Ta", "Ta", "Ta", "Ta", "Ta", "Ta", "Ta", "B", "B", "B", "B", "B", "B", "B", "B", "B", "B", "B", "B", "B", "B", "B", "B", "Ta", "Ta", "Ta", "Ta", "Ta", "Ta", "Ta", "Ta"], "cartesian_positions_angstrom": [[1.116, 6.494, -16.04], [0.109, 9.513, -16.039], [-5.941, 7.502, -15.993], [-3.913, 11.504, -16.045], [-4.932, 4.487, -16.003], [-0.913, 2.498, -16.008], [-2.909, 8.467, -15.983], [-1.931, 5.514, -15.99], [-0.857, 7.512, -15.276], [2.133, 8.506, -15.253], [-4.925, 9.495, -15.255], [0.091, 4.508, -15.242], [-1.901, 10.493, -15.252], [-3.965, 6.463, -15.196], [-6.949, 5.508, -15.202], [-2.926, 3.483, -15.224], [0.63, 8.001, -14.344], [-3.417, 9.969, -14.353], [-1.426, 4.04, -14.33], [1.594, 5.031, -14.245], [-4.41, 2.936, -14.26], [-5.44, 6.005, -14.245], [-0.381, 0.991, -14.218], [2.645, 7.009, -13.462], [-6.426, 3.964, -13.487], [-0.402, 6.055, -13.504], [-1.354, 8.974, -13.487], [-4.457, 8.008, -13.417], [-2.386, 1.958, -13.425], [0.533, 3.085, -13.343], [-3.457, 4.896, -13.356], [-2.431, 6.944, -12.065], [-3.327, 10.07, -11.988], [-1.58, 3.695, -11.554], [1.154, 8.036, -11.484], [-5.24, 4.372, -11.231], [2.003, 3.985, -11.286], [-1.985, 10.468, -9.89], [-2.049, 1.834, -9.946], [-2.082, 5.73, -9.972], [1.92, 6.082, -10.026], [-5.963, 6.126, -9.794], [-4.055, 10.109, -8.551], [-0.018, 10.016, -8.5], [-0.058, 5.992, -8.569], [-0.027, 1.924, -8.523], [-3.962, 6.035, -8.411], [-4.051, 12.028, -7.037], [-3.979, 8.09, -7.082], [-0.041, 7.993, -7.106], [-0.022, 3.981, -7.133], [-4.018, 4.001, -7.044], [-6.037, 4.008, -5.654], [2.0, 4.015, -5.703], [1.962, 8.023, -5.663], [-1.995, 4.006, -5.663], [-2.003, 8.043, -5.651], [-2.007, 10.037, -4.256], [-6.022, 6.022, -4.256], [2.007, 6.022, -4.256], [-2.007, 2.007, -4.256], [-2.007, 6.022, -4.256], [0.0, 10.037, -2.844], [-4.015, 6.022, -2.844], [-4.015, 10.037, -2.844], [0.0, 2.007, -2.844], [0.0, 6.022, -2.844], [-4.015, 4.015, -1.422], [-4.015, 8.029, -1.422], [0.0, 0.0, -1.422], [0.0, 4.015, -1.422], [0.0, 8.029, -1.422], [-6.022, 4.015, 0.0], [2.007, 4.015, 0.0], [2.007, 8.029, 0.0], [-2.007, 4.015, 0.0], [-2.007, 8.029, 0.0], [-2.007, 10.037, 1.411], [-6.022, 6.022, 1.411], [2.007, 6.022, 1.411], [-2.007, 2.007, 1.411], [-2.007, 6.022, 1.411], [0.0, 10.037, 2.822], [-4.015, 6.022, 2.822], [-4.015, 10.037, 2.822], [0.0, 2.007, 2.822], [0.0, 6.022, 2.822], [-4.015, 4.015, 4.245], [-4.015, 8.029, 4.245], [0.0, 0.0, 4.245], [0.0, 4.015, 4.245], [0.0, 8.029, 4.245], [-5.989, 3.973, 5.66], [2.007, 4.013, 5.655], [1.974, 8.068, 5.661], [-2.03, 4.03, 5.664], [-1.984, 8.01, 5.663], [1.887, 6.046, 7.033], [-5.902, 5.995, 7.032], [-2.144, 2.043, 7.099], [-1.867, 9.997, 7.098], [-2.007, 6.02, 7.109], [-4.025, 10.03, 8.214], [0.013, 2.009, 8.218], [-3.96, 5.921, 8.597], [-0.055, 6.118, 8.598], [0.002, 10.03, 8.744], [-4.012, 12.04, 9.551], [-4.12, 8.1, 9.685], [0.108, 3.94, 9.691], [-3.975, 3.981, 10.381], [-0.04, 8.051, 10.39], [2.266, 7.509, 11.058], [-6.274, 4.517, 11.063], [-6.021, 8.021, 11.503], [-2.927, 9.18, 11.662], [-1.085, 2.841, 11.663], [-2.009, 6.008, 11.719], [2.959, 6.004, 13.137], [-6.971, 6.022, 13.135], [-1.018, 8.064, 13.131], [-2.992, 3.964, 13.136], [-4.022, 7.076, 13.156], [0.013, 4.948, 13.154], [2.006, 8.986, 13.189], [-6.019, 3.032, 13.191], [0.001, 10.026, 13.979], [-4.014, 12.033, 14.002], [0.978, 7.0, 13.981], [-4.989, 5.023, 13.98], [-2.005, 6.014, 13.989], [-0.994, 2.978, 14.064], [-3.016, 9.044, 14.067], [-6.02, 8.018, 14.096], [-3.51, 5.514, 14.939], [-0.499, 6.51, 14.936], [-2.514, 2.498, 14.978], [-1.496, 9.525, 14.985], [-6.516, 4.521, 14.961], [2.507, 7.502, 14.964], [-4.512, 8.526, 14.991], [0.504, 3.498, 14.99], [-1.507, 4.504, 15.744], [-2.502, 7.52, 15.747], [-0.495, 1.49, 15.757], [-3.514, 10.534, 15.757], [0.501, 8.514, 15.746], [-4.512, 3.509, 15.747], [-5.51, 6.516, 15.758], [1.5, 5.507, 15.76], [-6.518, 4.51, 17.582], [-1.5, 9.524, 17.587], [-2.508, 2.497, 17.582], [2.506, 7.513, 17.582], [-4.513, 8.521, 17.591], [-3.507, 5.512, 17.587], [-0.503, 6.513, 17.585], [0.504, 3.504, 17.593], [-3.512, 10.533, 18.339], [-2.505, 7.52, 18.343], [0.505, 8.517, 18.337], [1.504, 5.513, 18.345], [-5.516, 6.515, 18.339], [-4.512, 3.501, 18.338], [-1.504, 4.505, 18.34], [-0.501, 1.489, 18.342], [-2.0, 11.034, 19.378], [-1.004, 8.019, 19.382], [2.011, 9.012, 19.38], [-5.021, 10.036, 19.381], [-4.011, 7.02, 19.383], [-3.006, 3.999, 19.374], [-0.002, 5.007, 19.384], [-7.017, 6.01, 19.377], [-3.014, 9.032, 20.138], [-2.005, 6.011, 20.136], [0.995, 7.013, 20.137], [-6.017, 8.03, 20.134], [-5.005, 5.011, 20.124], [0.011, 10.015, 20.127], [-0.998, 2.991, 20.134], [-4.011, 12.034, 20.135]]}}], "notes_on_the_results": {"notes": ["in cell 1 the two interfaces together are rich in the semiconductor's anions, as the search could choose among a face's endings and add atoms; a real contact with fewer to draw on could have another barrier", "the search could add or remove atoms at the chemical potentials given, as if from a reservoir, and the interface energy includes what that gained; had the two crystals been their only source, with pure elements left over or the alloy's proportions shifted, the same cells would give 2.45 J/m², or less if those elements reacted in turn", "along (001) this ordered alloy is a stack of pure planes, and the search tried only three of each face's four endings, so which parent compound's layer meets the contact, and a surplus of up to a plane, may come from that limit or from only a slight preference"]}, "run_times": ["structure search with the learned potential PET-MAD, 3 runs (177 to 192 atoms): 742 to 1,406 s each on 16 vCPUs (AMD EPYC).", "r²SCAN relaxation in our DFT code (182 atoms): 383 s on 16 vCPUs (AMD EPYC).", "r²SCAN single point in our DFT code (182 atoms): 589 s on 60 vCPUs (Intel Xeon)."]}